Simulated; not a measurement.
{"formula": "CaZnGe2O6", "space_group": "C2/c", "property": "band gap under pressure", "method": {"name": "r²SCAN, from cells of slightly less and more volume with the shape and atoms relaxed, at 0 K", "program": "dft", "known_error": "In our tests of r²SCAN on nine mostly stiff crystals without moments, the gap's dE/d ln V was on average 1.0 eV from the measured one and its dE/dP 7 meV per GPa, though a soft crystal's error per GPa can be many times that."}, "notes": ["The remaining notes are on the crystal's structure and ground state.", "The gap in r²SCAN is typically 20 to 30% too narrow, by our tests."], "values": {"gap_slope_with_pressure_meV_per_GPa": 11.6, "gap_slope_with_log_volume_eV": -1.21, "least_direct_gap_slope_with_log_volume_eV": -1.9, "hydrostatic_bulk_modulus_GPa": 104}, "structure": {"cell": {"a": 10.173, "b": 8.958, "c": 5.434, "beta": 105.26}, "sites": [["Ca", "4e", 0, 0.1956, 0.25], ["Zn", "4e", 0, 0.5916, 0.25], ["Ge", "8f", 0.2157, 0.0986, 0.7732], ["O", "8f", 0.1085, 0.4076, 0.1343], ["O", "8f", 0.1372, 0.2631, 0.6564], ["O", "8f", 0.1413, 0.0294, 0.0153]], "relaxed_in": "r²SCAN", "starting_structure": "a measured one from the Crystallography Open Database"}, "ground_state": {"method": "r²SCAN", "program": "dft", "energy_above_hull_meV_per_atom": 10, "band_gap_eV": 3.29, "magnetic_order": "none"}, "notes_on_the_results": {"notes": ["With 2% less and more volume (steps of 0.02 in ln V), and the shape and atoms relaxed, the pressure changes by +2.19 and −1.98 GPa, which is a bulk modulus of 104 GPa. Each 1% of volume changes a by 0.28%, b by 0.49% and c by 0.32%, and the angles too.", "The r²SCAN gap changes by +22 meV when squeezed and by −26 meV when stretched, so dE/d ln V is −1.21 eV and dE/dP is 11.6 meV per GPa.", "The least direct gap changes by +39 meV when squeezed and by −37 meV when stretched, so its dE/d ln V is −1.90 eV and its dE/dP is 18.2 meV per GPa."]}, "run_times": {"this_property": ["r²SCAN relaxation in a fixed cell, 9 runs (20 atoms, 180 k-points): from 16 s (4 steps) to 26 s (5 steps) on 16 vCPUs (AMD EPYC), summing to 3.0 min.", "r²SCAN single point with band energies, 3 runs (20 atoms): from 9 s (45 k-points, bands at 60 k-points) to 14 s (40 k-points, bands at 60 k-points) on 16 vCPUs (AMD EPYC), summing to 33 s.", "Together these used 57 vCPU-minutes."]}}